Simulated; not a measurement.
{"formula": "LaCo4Sn12", "space_group": "Im-3", "property": "Bader charges", "method": {"name": "r²SCAN, with Bader's analysis of the density", "program": "our DFT code", "known_error": "In our tests on over 100 crystals, our DFT code's and VASP's mean charges of an element differed by 0.01 e in the median, and by about 0.3 e at most, in perchlorates, where our DFT code's match a calculation with all the electrons."}, "notes": ["A Bader charge is not an oxidation state: in a salt it's usually smaller, and in an alloy it also counts how the atoms share the space.", "Our own script averages the atoms' charges, and gives any maximum of the density on a bond between two like atoms of a non-metal or metalloid to those atoms.", "Electrons between the atoms, as in an electride, count as an atom's unless the density has a maximum there.", "The values leave out spin–orbit coupling.", "The remaining notes are on the crystal's structure and ground state.", "r²SCAN puts the magnetic metals Cr, Fe and Co too low in energy beside many of their compounds, so one that has been made can seem unstable, most of all where that element is among its competing phases. r²SCAN puts grey tin, the reference for Sn, about 0.1 eV per atom too far below white tin, the metal (against the real difference in Mehl et al., arXiv:2010.07168). So a metal's formation energy can be about 0.1 eV too high for each Sn atom, as our fit to measured intermetallics also finds, with a wide scatter. That changes its energy above the hull only where elemental Sn is a competing phase.", "r²SCAN can give a metal moments that are too large, or that the real one lacks, and can choose the wrong order."], "caution": "The crystal's structure or ground state is in some doubt; see the notes after the results.", "values": {"mean_charges_e": {"La": 1.38, "Co": -0.53, "Sn": 0.06}, "mean_basin_volumes_Å3": {"La": 23.9, "Co": 15.3, "Sn": 25.3}}, "structure": {"cell": {"a": 9.194}, "sites": [["La", "2a", 0, 0, 0], ["Co", "8c", 0.25, 0.25, 0.25], ["Sn", "24g", 0, 0.1717, 0.3341]], "relaxed_in": "r²SCAN", "starting_structure": "a calculated one from the Alexandria database"}, "ground_state": {"method": "r²SCAN", "program": "our DFT code", "energy_above_hull_meV_per_atom": 110, "magnetic_order": "antiferromagnetic", "kind_of_order_is_decided_in_this_method": false}, "notes_on_the_results": {"notes": ["The remaining notes are on the crystal's structure and ground state.", "The magnetic order is undecided, since the lowest states are too close to rank with confidence."]}, "run_times": {"this_property": ["Our DFT code, r²SCAN single point with Bader charges (34 atoms, 128 k-points, spin-polarised): 4.7 min on 16 vCPUs (Intel Xeon)."]}}